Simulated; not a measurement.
{"formula": "BaHfGeO5", "space_group": "C2/c", "property": "orbital make-up of the electronic states", "method": {"name": "r²SCAN, with Löwdin's projections of the states", "program": "our DFT code", "known_error": "In our tests on 61 crystals, our DFT code and VASP agreed within 0.05 eV on a centre and 1 point on a share nine times in ten, but another choice of orbitals often changes a share by 10 to 60% of itself, and typically moves a centre by 0.1 eV, or by 0.3 for an early metal's d and 0.7 for a metal's p."}, "notes": ["Our DFT code projects the states on free atoms' orbitals, made orthogonal by Löwdin's method, and our own script averages over energy, so counts and shares are approximate.", "A shell's centre is the mean energy of the middle 80% of its filled states, over all its element's atoms, and its marks are the means around their 10% and 90% points. Its count includes its share of the bonds, so a formally empty shell has one too.", "What a shell has below the lowest energy that is counted, as in the 2s bands of N, O and F, is left out, so its count can be short.", "Energies are from the valence-band top, and states are counted down to −12 eV, or −17 for Ba 5p and Ge 4s. A shell may have gaps between its marks, so its centre is a mean and needn't be a level. Weight in a distant band can pull a mark far out, and the centre too.", "The shares of the highest filled and the lowest empty state are means over any states that are degenerate with them. Those within 0.3 eV can differ, since a flatter band nearby can outweigh that state.", "The empty d shell of Ba is projected on for the shares, and not for the counts.", "The d shell of Ba is wide enough to take in part of the neighbours' states, so its weight in the filled states can be too high.", "These states are calculated without spin–orbit coupling, which would split Ba 5p and Hf 5d.", "The remaining notes are on the crystal's structure and ground state.", "The gap in r²SCAN is typically 20 to 30% too narrow, by our tests."], "caution": "Some of these results are doubtful; see the notes after them.", "values": {"filled_shells": {"Ba 5p": {"electrons_per_atom": 5.9, "centre_eV": -9.94, "lower_mark_eV": -10.1, "upper_mark_eV": -8.2}, "Hf 5d": {"electrons_per_atom": 1.7, "centre_eV": -2.71, "lower_mark_eV": -5.1, "upper_mark_eV": -1.0}, "Ge 4s": {"electrons_per_atom": 0.5, "centre_eV": -6.74, "lower_mark_eV": -7.1, "upper_mark_eV": -6.3}, "Ge 4p": {"electrons_per_atom": 1.0, "centre_eV": -3.82, "lower_mark_eV": -4.5, "upper_mark_eV": -2.3}, "O 2p": {"electrons_per_atom": 5.1, "centre_eV": -1.91, "lower_mark_eV": -4.7, "upper_mark_eV": -0.4}}, "shares_within_0.3_eV_of_the_valence_band_top_percent": {"O 2p": 93, "Hf 5d": 2, "Ba 5d": 1, "the rest": 4}, "shares_within_0.3_eV_of_the_conduction_band_bottom_percent": {"Hf 5d": 26, "Ge 4s": 18, "O 2p": 9, "Ba 5d": 3, "Ge 4p": 1, "the rest": 43}, "shares_of_the_highest_filled_state_percent": {"O 2p": 95, "Ba 5d": 1, "the rest": 5}, "shares_of_the_lowest_empty_state_percent": {"Hf 5d": 24, "Ge 4s": 18, "O 2p": 6, "Ba 5d": 3, "the rest": 48}}, "structure": {"cell": {"a": 7.142, "b": 9.547, "c": 7.619, "beta": 113.71}, "sites": [["Ba", "4e", 0, 0.3315, 0.25], ["Hf", "4a", 0, 0, 0], ["Ge", "4e", 0, 0.6875, 0.25], ["O", "4e", 0, 0.0649, 0.25], ["O", "8f", 0.0906, 0.206, 0.6108], ["O", "8f", 0.192, 0.425, 0.9054]], "relaxed_in": "r²SCAN", "starting_structure": "a calculated one from the Alexandria database"}, "ground_state": {"method": "r²SCAN", "program": "our DFT code", "energy_above_hull_meV_per_atom": 9, "magnetic_order": "none"}, "notes_on_the_results": {"notes": ["The highest energy at which Ba 5p holds most of the states is −9.91 eV, with no empty range between that and the next filled states.", "The rest of the states lies in shells that aren't named, such as most elements' outer s, or in no orbital, as between the atoms. At the conduction-band bottom it is so large that the named shells are a poor description. Most metals' empty p shells aren't projected on, so their neighbours' counts and shares take in part of that weight."]}, "run_times": {"this_property": ["Our DFT code, r²SCAN single point with density of states, 2 runs (16 atoms, 100 k-points, 968-point k-mesh for the density of states): 38 to 40 s each on 16 vCPUs (AMD EPYC).", "Of these, the runs added for the analysis of the shells (methods run: r²SCAN) used 11 vCPU-minutes.", "Of these, the runs added for the analysis of the band edges (methods run: r²SCAN) used 10 vCPU-minutes.", "A calculation may also rest on runs that weren't added for it."]}}